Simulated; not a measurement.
{"material": "amorphous Sb₃₁Se₆₉", "family": "infrared chalcogenide glasses", "design": {"base": "Se", "second": "Sb", "second_percent": 31, "third": null, "third_percent": 0, "fourth": null, "fourth_percent": 0}, "nominal_atomic_percent": {"Sb": 31.0, "Se": 69.0}, "method": "One cell of this glass, which learned potentials quenched from the melt and DFT then relaxed. One cell's values scatter about the glass's. The melts were cooled under a load, which was chosen to bring six trial glasses near their measured densities. So fast a quench leaves more disorder than a real glass has, and the composition may really crystallise or unmix. VASP then calculated the cells in r²SCAN+rVV10 at one k-point, without spin. A cell counts as relaxed if no force is over 0.15 eV/Å. A learned potential proposes how the ions follow a strain or a field, and directions in which it slides are pinned. That can leave one cell's modulus a fifth too high. The moduli are Voigt's averages, an upper bound. Neighbours are counted within 0.4 Å of the sum of their covalent radii but not across four-membered rings, and their means are over the atoms. The mean bond length averages each kind of bond's median. The formation energy is from the elements' crystals and molecules, whose runs had their own cutoff and k-meshes, with no correction. The electrons' responses are plain r²SCAN's. The spectrum is of independent electrons on a finer mesh, with the empty bands raised by HSE06's shift. Tauc's line is fitted where α is 100,000 to 400,000 per cm. The index is at 1550 nm, from that spectrum alone. The index leaves out the defects' absorption, below the Tauc gap or under 0.25 eV in r²SCAN. A nearly gapless cell's index can be a fifth from the others'.", "check_against_measurements": {"summary": "Against measurements on chalcogenide films and glasses, this method's mean error, and its root-mean-square error in a change, were: density 3% low and 4% (32 cases, and 1 with no value); Young's modulus 14% low and 20% (32 cases); index 7% high and 11% (18 cases); dielectric constant κ 4% high and 24% (8 cases, and 2 with no value); Tauc gap 22% low and 29% (27 cases). Over amorphous materials of all sorts, they were 1% high and 2% for 50 bond lengths, and 1% high and 13% for 53 coordination numbers. Between like materials the Tauc gap did no better than predicting no change. There were too few cases to judge dielectric constant κ. No formation energy or thermal conductivity was compared.", "properties": {"density": {"bar": "met", "least_change_taken_as_resolved": "10%"}, "Young's modulus": {"bar": "missed, with an error in a change of 20%, against a bar of 13% and 44% for predicting no change", "least_change_taken_as_resolved": "22%"}, "refractive index": {"bar": "missed, with an error in a change of 11%, against a bar of 3.5% and 22% for predicting no change", "least_change_taken_as_resolved": "13%"}, "mean bond length": {"bar": "missed, with an error in a change of 2.7% among films, against a bar of 2% and 22% for predicting no change", "least_change_taken_as_resolved": "4%"}, "mean coordination number": {"bar": "missed, with an error in a change of 13% (15% among films), against a bar of 10% and 69% for predicting no change", "least_change_taken_as_resolved": "17%"}}, "failed": {"Tauc gap, between like materials": "an error in a change of 29%, against a bar of 9% and 24% for predicting no change"}}, "atoms_in_the_cell": {"Sb": 30, "Se": 67}, "density_g_per_cm3": 5.114, "youngs_modulus_gpa": 19.095, "mean_bond_length_angstrom": 2.61, "formation_energy_ev_per_atom": -0.124, "bulk_modulus_gpa": 15.658, "shear_modulus_gpa": 7.362, "failures": [], "structure_from_the_learned_potential": {"cubic_cell_side_angstrom": 14.112, "positions_angstrom": {"Sb": [[10.018, 13.462, 0.067], [7.349, 11.158, 7.118], [7.801, 6.185, 7.256], [0.98, 6.484, 14.024], [13.702, 10.134, 6.572], [10.244, 2.576, 3.438], [2.881, 13.44, 8.924], [4.477, 4.804, 14.079], [4.962, 3.514, 3.708], [7.102, 6.63, 11.307], [8.445, 6.585, 0.514], [5.251, 13.909, 1.654], [10.883, 9.202, 0.549], [9.416, 8.975, 4.712], [12.121, 7.084, 9.017], [5.091, 3.671, 10.112], [1.83, 6.8, 7.474], [3.887, 8.819, 11.485], [1.682, 12.786, 12.466], [13.217, 2.5, 5.425], [6.238, 13.873, 9.854], [1.693, 3.327, 2.466], [13.906, 1.938, 9.231], [1.16, 2.77, 12.756], [12.313, 12.323, 3.233], [10.278, 1.216, 7.74], [2.642, 2.79, 6.804], [13.287, 9.673, 11.318], [3.938, 10.335, 0.728], [12.291, 13.557, 10.959]], "Se": [[13.818, 11.328, 1.208], [10.007, 11.734, 2.136], [5.365, 7.425, 13.197], [4.798, 5.035, 5.9], [2.923, 12.712, 1.223], [12.27, 1.103, 1.957], [7.917, 2.339, 0.508], [6.778, 2.316, 5.095], [11.618, 9.601, 9.311], [5.325, 6.196, 9.413], [6.633, 12.983, 5.336], [4.883, 11.706, 9.377], [3.533, 6.961, 5.428], [7.799, 12.615, 13.028], [6.048, 8.378, 3.183], [3.264, 2.237, 0.579], [2.81, 4.98, 12.099], [8.454, 8.401, 8.573], [7.202, 2.967, 8.635], [7.083, 9.165, 10.346], [13.915, 4.007, 0.615], [4.853, 0.854, 7.899], [8.409, 0.573, 2.006], [3.828, 9.903, 6.414], [11.397, 2.861, 12.548], [4.82, 11.027, 12.496], [2.343, 9.334, 8.177], [8.362, 13.029, 8.659], [8.532, 3.861, 5.138], [10.164, 6.978, 6.265], [13.633, 7.673, 1.86], [9.594, 3.956, 1.116], [10.813, 0.567, 5.269], [10.485, 7.042, 2.008], [10.659, 6.504, 11.215], [2.966, 12.091, 6.116], [12.115, 3.29, 7.852], [2.839, 6.198, 1.68], [9.759, 11.03, 6.225], [6.438, 11.565, 1.841], [0.248, 1.088, 3.056], [1.006, 4.373, 5.472], [8.828, 4.598, 9.13], [0.827, 9.562, 2.283], [13.122, 3.854, 11.269], [10.949, 11.619, 12.179], [0.493, 11.949, 10.13], [11.891, 13.386, 8.275], [13.937, 7.589, 6.039], [12.043, 7.52, 12.8], [3.399, 1.556, 4.308], [13.908, 0.241, 13.362], [11.983, 4.375, 4.064], [6.717, 6.251, 2.509], [1.935, 9.178, 13.208], [3.021, 0.592, 11.27], [6.813, 8.56, 5.414], [10.265, 1.314, 11.214], [12.241, 9.852, 4.367], [8.423, 9.152, 13.918], [6.138, 0.162, 13.302], [0.338, 7.478, 10.216], [1.578, 3.772, 9.206], [6.568, 3.867, 12.187], [1.126, 11.432, 4.83], [0.957, 0.757, 6.999], [5.23, 11.772, 3.951]]}}, "structure_relaxed_by_dft": {"cubic_cell_side_angstrom": 14.267, "positions_angstrom": {"Sb": [[10.059, 13.787, 0.054], [7.365, 11.191, 7.109], [7.985, 6.33, 7.376], [1.056, 6.626, 14.172], [13.849, 10.198, 6.576], [10.455, 2.374, 3.477], [2.999, 13.522, 9.001], [4.603, 4.945, 14.239], [5.002, 3.461, 3.851], [7.241, 6.612, 11.422], [8.608, 6.553, 0.49], [5.207, 14.013, 1.565], [11.086, 9.051, 1.037], [9.433, 8.998, 4.645], [11.913, 7.387, 9.401], [5.313, 3.673, 10.22], [1.711, 6.875, 7.337], [4.022, 8.917, 11.598], [1.628, 12.993, 12.483], [13.435, 2.507, 5.585], [6.406, 13.912, 9.913], [1.682, 3.287, 2.499], [14.128, 2.036, 9.429], [1.343, 2.99, 12.899], [12.47, 12.413, 3.111], [10.41, 1.284, 7.749], [2.698, 2.829, 6.952], [13.433, 9.884, 11.532], [3.907, 10.424, 0.713], [12.359, 13.709, 11.104]], "Se": [[13.869, 11.347, 1.04], [10.097, 12.064, 2.075], [5.507, 7.474, 13.306], [4.864, 5.016, 6.027], [2.868, 12.816, 1.18], [12.41, 1.174, 1.795], [7.621, 2.649, 1.29], [6.821, 2.194, 5.208], [11.579, 9.921, 9.697], [5.464, 6.216, 9.528], [6.582, 13.03, 5.377], [5.019, 11.772, 9.478], [3.611, 6.961, 5.497], [7.863, 12.863, 13.167], [6.042, 8.317, 3.074], [3.244, 2.295, 0.585], [2.936, 5.036, 12.218], [8.733, 8.479, 8.722], [7.416, 2.992, 8.711], [7.331, 9.175, 10.517], [14.152, 4.127, 0.572], [4.905, 0.791, 8.041], [8.371, 0.599, 2.172], [3.737, 9.989, 6.443], [11.86, 2.893, 12.755], [4.954, 11.067, 12.68], [2.189, 9.455, 8.18], [8.458, 13.107, 8.551], [8.624, 3.658, 5.022], [10.271, 7.061, 6.23], [13.925, 7.717, 1.946], [9.68, 3.657, 1.039], [11.041, 0.496, 5.321], [10.71, 6.62, 1.973], [10.738, 6.78, 11.729], [2.983, 12.213, 6.17], [12.293, 3.295, 7.955], [2.979, 6.355, 1.608], [9.759, 11.066, 6.137], [6.408, 11.673, 1.842], [0.176, 1.1, 2.996], [1.035, 4.407, 5.604], [9.01, 4.664, 9.184], [0.83, 9.738, 2.225], [13.356, 4.092, 11.363], [10.996, 11.942, 12.432], [0.341, 12.33, 10.178], [12.036, 13.657, 8.391], [14.235, 7.794, 5.68], [12.283, 7.832, 13.145], [3.313, 1.564, 4.352], [13.875, 0.213, 13.301], [12.103, 4.237, 4.17], [6.749, 6.202, 2.409], [2.012, 9.275, 13.249], [2.93, 0.652, 11.294], [6.854, 8.63, 5.288], [10.612, 1.559, 11.346], [12.318, 10.059, 4.294], [8.627, 9.136, 0.236], [6.099, 0.128, 13.371], [0.142, 7.744, 10.294], [1.586, 3.906, 9.288], [6.717, 3.867, 12.335], [1.002, 11.754, 4.993], [1.072, 0.753, 7.289], [5.151, 11.909, 3.934]]}}, "run_times": ["melt and quench on a learned NEP in LAMMPS, and an anneal on PET-MAD-S 1.6, 6 runs (97 to 103 atoms): 1,080 to 1,459 s each on 4 vCPUs (AMD EPYC).", "r²SCAN+rVV10 relaxation in VASP, 6 runs (97 to 103 atoms): 440 to 2,348 s each on 16 vCPUs (AMD EPYC, Intel Xeon).", "a step, with no result, 4 runs: 57 to 121 s each on 16 vCPUs (AMD EPYC, Intel Xeon).", "r²SCAN+rVV10 elastic constants in VASP, 6 runs (97 to 103 atoms): 780 to 1,307 s each on 16 vCPUs (AMD EPYC, Intel Xeon).", "HSE06 levels in VASP, 4 runs (97 to 103 atoms): 218 to 288 s each on 16 vCPUs (AMD EPYC, Intel Xeon).", "r²SCAN optical spectrum in VASP, 4 runs (97 to 103 atoms): 464 to 691 s each on 16 vCPUs (AMD EPYC, Intel Xeon)."]}